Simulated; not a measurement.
{"formula": "Sr2Si5N8", "space_group": "Pmn2_1", "property": "relaxed structure and ground state", "method": {"name": "RPBE", "program": "dft", "in_general": "The crystal is relaxed with density functional theory in a plane-wave PAW code, using RPBE, a GGA functional, with spin. DFT starts from a learned potential's guess (PET-MAD or PET-OMat) where that lies near the starting structure, and from the starting structure too where the guess goes far. A few collinear magnetic orders are tried wherever a moment survives, and the relaxation keeps the starting symmetry unless such an order lowers it. All this is at 0 K, for perfectly ordered crystals, without zero-point energy, spin–orbit coupling, a Hubbard U or long-range dispersion forces."}, "structure": {"cell": {"a": 5.791, "b": 6.924, "c": 9.469}, "sites": [["Sr", "2a", 0, 0.1146, 0], ["Sr", "2a", 0, 0.1248, 0.3686], ["Si", "2a", 0, 0.5803, 0.9071], ["Si", "2a", 0, 0.5981, 0.4665], ["Si", "2a", 0, 0.9449, 0.6907], ["Si", "4b", 0.2486, 0.6681, 0.1854], ["N", "2a", 0, 0.4133, 0.5949], ["N", "2a", 0, 0.5763, 0.0965], ["N", "2a", 0, 0.8094, 0.8461], ["N", "2a", 0, 0.8253, 0.5301], ["N", "4b", 0.2472, 0.0863, 0.6965], ["N", "4b", 0.2495, 0.5564, 0.3573]], "relaxed_in": "RPBE", "starting_structure": "a calculated one from the Materials Project", "before_relaxation": {"space_group": "Pmn2_1", "cell": {"a": 5.708, "b": 6.839, "c": 9.331}, "sites": [["Sr", "2a", 0, 0.1175, 0], ["Sr", "2a", 0, 0.1288, 0.3683], ["Si", "2a", 0, 0.5801, 0.907], ["Si", "2a", 0, 0.5981, 0.4662], ["Si", "2a", 0, 0.9453, 0.6907], ["Si", "4b", 0.2483, 0.6672, 0.1852], ["N", "2a", 0, 0.4141, 0.5949], ["N", "2a", 0, 0.5747, 0.0964], ["N", "2a", 0, 0.8091, 0.8459], ["N", "2a", 0, 0.8251, 0.5301], ["N", "4b", 0.247, 0.0873, 0.6963], ["N", "4b", 0.2494, 0.5559, 0.3571]]}}, "values": {"volume_Å3_per_atom": 12.66, "density_g_per_cm3": 3.74, "formation_energy_eV_per_atom": -0.99, "band_gap_eV": 3.29, "least_direct_gap_eV": 3.32, "magnetic_order": "none"}, "notes_on_the_results": {"notes": ["Relaxed Sr₂Si₅N₈: space group Pmn2_1, 30 atoms in the primitive cell, 12.66 Å³ per atom, 3.74 g/cm³", "Neighbours: Sr1 has 10 N at 2.57 to 3.32 Å and 1 Si at 3.16 Å [1 more N at 3.84 Å]. Sr2 has 8 N (6 at 2.58 to 2.94 and 2 at 3.32 Å) and 4 Si (1 at 3.29, 2 at 3.38 and 1 at 3.41 Å) [2 more N at 3.43 Å]. Si1, Si2 and Si4 have 4 N at 1.68 to 1.80 Å [SiN₄ tetrahedron, angles 105 to 116°]. Si3 has 4 N (1 at 1.73, 2 at 1.74 and 1 at 1.75 Å) [SiN₄ tetrahedron, angles 106 to 119°]. N1 has 3 Si (1 at 1.77 and 2 at 1.78 Å) and 1 Sr at 2.93 Å. N2 has 3 Si (2 at 1.78 and 1 at 1.79 Å) and 1 Sr at 3.32 Å. N3 and N4 have 2 Si at 1.68 to 1.75 Å (140 to 143° apart) and 3 Sr (1 at 2.57 to 2.58 and 2 at 2.94 Å). N5 has 2 Si at 1.70 and 1.74 Å (125° apart) and 3 Sr (1 at 2.63, 1 at 2.75 and 1 at 3.22 Å). N6 has 3 Si at 1.80 Å and 2 Sr at 3.02 and 3.32 Å. The shortest Si–Si distance is 2.88 Å and Sr–Sr 3.49 Å.", "Formation energy: −0.990 eV per atom, from fcc Sr (space group Fm-3m, ferromagnetic in RPBE, unlike the real metal), Si (space group Fd-3m) and N₂ molecules.", "Magnetism: no moments survive from a start with parallel spins.", "Band gap (RPBE): 3.29 eV, indirect, from a point near k = (0, 0.14, 0) to Γ. At their nearest, the two edges' k-points lie 0.13 Å⁻¹ apart. The least direct gap is 3.32 eV, at Γ. Here k is in the reciprocal axes of the conventional cell."]}, "run_times": {"this_calculation": ["RPBE single point, 2 runs (30 atoms): 19 s (96 k-points) and 51 s (36 k-points, spin-polarised) on 4 vCPUs (AMD EPYC).", "RPBE relaxation (30 atoms, 36 k-points, 8 steps): 21 s on 16 vCPUs (AMD EPYC).", "RPBE single point with band energies (30 atoms, 24 k-points, bands at 53 k-points): 13 s on 16 vCPUs (AMD EPYC).", "RPBE single point with band energies, 3 runs (30 atoms, 24 k-points): from 15 s (bands at 6 k-points) to 44 s (bands at 21 k-points) on 4 vCPUs (AMD EPYC), summing to 76 s.", "Together these used 19 vCPU-minutes."]}}